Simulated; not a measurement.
{"formula": "EuMnO3", "space_group": "Pnma", "property": "relaxed structure and ground state", "method": {"name": "r²SCAN+D4", "program": "dft", "in_general": "The crystal is relaxed with density functional theory in a plane-wave PAW code, using r²SCAN+D4, with spin. That is r²SCAN, a meta-GGA functional, with the D4 correction for dispersion forces. DFT starts from a learned potential's guess (PET-MAD or PET-OMat) where that lies near the starting structure, and from the starting structure too where the guess goes far. A few collinear magnetic orders are tried wherever a moment survives, and the relaxation keeps the starting symmetry unless such an order lowers it. All this is at 0 K, for perfectly ordered crystals, without zero-point energy, spin–orbit coupling or a Hubbard U. D4 adds an attraction between pairs of atoms, whose strength goes by their elements, their numbers of neighbours and their estimated charges, and a term for triples. For many elements the pairs' strength can change abruptly with the number of neighbours, which put steps of up to 40 meV per atom in the energies of their measured crystals as we scaled the cells. Such steps turned up with Be, Na, Mg, K, Ca, Cr, Mn, Fe, Co, Ni, Rb, Sr, Tc, Ru, Pd, In, Sn, Cs, Ba, Eu, Re, Os, Tl and Pb, though seldom with some of them. Smaller ones, of up to about 7 meV per atom, also turned up with some of the other elements, most often Mo and W.", "caveats": ["r²SCAN puts Eu's filled 4f levels too high, which narrows the gap of a compound of divalent Eu or closes it, and its volume can be 5% too small. It also binds trivalent Eu too weakly, by about 0.6 eV for each Eu atom beyond its usual error, in our test against measurement.", "In our tests, without D4, r²SCAN made most magnetic metals' net moments too large, a few by over half. A weak moment can be several times too large, and even a large one may not be real.", "The ground state's runs didn't search the filling of the open d or f shell, so a state of lower energy, perhaps with a gap, may have been missed."]}, "notes": ["r²SCAN puts Eu's filled 4f levels too high, which narrows the gap of a compound of divalent Eu or closes it, and its volume can be 5% too small. It also binds trivalent Eu too weakly, by about 0.6 eV for each Eu atom beyond its usual error, in our test against measurement.", "In our tests, without D4, r²SCAN made most magnetic metals' net moments too large, a few by over half. A weak moment can be several times too large, and even a large one may not be real.", "The dispersion term of r²SCAN+D4 can change abruptly with an atom's number of neighbours. As we scaled measured crystals' cells, this put steps of up to 36 meV per atom in the energies of some with Mn, and of up to 4 meV per atom in the energies of some with Eu. We didn't check this crystal or its elements' references for such a step. One could make its cell and energy wrong."], "caution": "Some of these results are doubtful; see the notes after them.", "values": {"volume_Å3_per_atom": 11.17, "density_g_per_cm3": 7.58, "formation_energy_eV_per_atom": -2.812, "band_gap_eV": 0.0, "magnetic_order": "ferrimagnetic", "net_spin_moment_μB_per_formula_unit": 2.84, "largest_atomic_spin_moment_μB": 6.27}, "structure": {"cell": {"a": 5.407, "b": 7.663, "c": 5.392}, "sites": [["Eu", "4c", 0.0309, 0.25, 0.4954], ["Mn", "4a", 0, 0, 0], ["O", "4c", 0.4901, 0.25, 0.5624], ["O", "8d", 0.214, 0.5324, 0.7144]], "relaxed_in": "r²SCAN+D4", "starting_structure": "a measured one from the Crystallography Open Database", "before_relaxation": {"space_group": "Pnma", "cell": {"a": 5.866, "b": 7.448, "c": 5.34}, "sites": [["Eu", "4c", 0.0759, 0.25, 0.4841], ["Mn", "4a", 0, 0, 0], ["O", "4c", 0.47, 0.25, 0.6], ["O", "8d", 0.1746, 0.5487, 0.7065]]}}, "measured": ["Measured at an unlisted temperature: a = 5.866 Å, b = 7.448 Å and c = 5.340 Å (Mori et al., Materials Letters 54, 238, 2002; COD 1531803). The relaxed volume is 4.2% smaller. In the measured cell, the relaxed fractional coordinates put every atom within 0.28 Å of its measured place. One Eu atom's 8 nearest O in the measured crystal lie at a mean of 2.46 Å, and in the relaxed one the same atoms lie at a mean of 2.54 Å. Either the calculation or the measurement may be at fault, since published coordinates are often much less sure than the cell."], "notes_on_the_results": {"notes": ["Relaxed EuMnO₃: space group Pnma, 20 atoms in the primitive cell, 11.17 Å³ per atom, 7.58 g/cm³", "Neighbours: Eu has 10 O at 2.39 to 3.02 Å [2 more O at 3.17 Å]. Mn has 6 O (2 at 1.94 and 4 at 1.95 Å) [MnO₆ octahedron]. O1 has 2 Mn at 1.95 Å (160° apart) and 4 Eu (2 at 2.39 to 2.51 and 2 at 2.95 to 3.02 Å). O2 has 2 Mn at 1.94 and 1.95 Å (158° apart) and 3 Eu (1 at 2.41, 1 at 2.64 and 1 at 2.66 Å). The shortest Eu–Mn distance is 3.18 Å, Eu–Eu 3.78 Å and Mn–Mn 3.82 Å.", "DFT ends in this structure both from the starting structure and from a learned potential's guess.", "Formation energy: −2.812 eV per atom, from distorted bcc Eu (space group Cmme, antiferromagnetic in r²SCAN+D4), antiferromagnetic δ-Mn (space group Im-3m, not its usual form) and O₂ molecules.", "A moment of about 6 μB marks Eu as trivalent, or nearly so. The real trivalent ion has no moment in its ground state, since its orbital moment, which is left out here, cancels its spin. r²SCAN+D4 also puts its one empty majority-spin 4f level at or just above the Fermi level, which closes any real gap or makes it far too narrow.", "Magnetism: ferrimagnetic, with a net moment of 2.84 μB per formula unit (μ₀M = 0.594 T). Spins are opposed in all of the Eu–Mn pairs at 3.18 Å and in all at 3.29 Å. The pairs of Mn spins that O bridges at over 140° are Mn–O–Mn at 3.82 Å (158 to 160°). The moments within atomic spheres, whose radii are about 0.4 of each atom's shortest bond and so grow with it, are Eu 6.27, Mn −3.03, O1 −0.06, O2 −0.06 μB.", "This is the lowest state found from 43 collinear starts. On the structure relaxed from parallel spins, rougher runs with fewer k-points give the states these energies in meV per Eu or Mn atom, by the share of pairs that are opposed: this order (none of Mn–Mn at 3.82 Å, none of Eu–Eu at 3.78 Å, none at 3.85 Å and all of Eu–Mn at 3.18 Å), −5.1; none of Mn–Mn at 3.82 Å, half of Eu–Eu at 3.78 Å, half at 3.85 Å and 3/4 of Eu–Mn at 3.18 Å, −2.2; none of Mn–Mn at 3.82 Å, all of Eu–Eu at 3.78 Å, all at 3.85 Å and half of Eu–Mn at 3.18 Å, −0.8; parallel, 0; all of Mn–Mn at 3.82 Å, none of Eu–Eu at 3.78 Å, none at 3.85 Å and half of Eu–Mn at 3.18 Å, +107. With the full k-points, and relaxed only where that promised a gain, this state lies 4.9 meV per Eu or Mn atom below parallel spins. Relaxing this order promised next to no gain, so its structure is the one to which the parallel start relaxed. The list leaves out further states, from −0.5 up.", "Band gap (r²SCAN+D4): none, so it is a metal. The density of states at the Fermi level, averaged over about 0.1 eV, is 1.09 per eV per atom. Its spin polarisation is 77%, in favour of the majority spin. It isn't a half-metal: the majority spin has a gap of 0.29 eV, but the Fermi level lies 0.06 eV above it."], "on_the_method": {"caveats": ["A moment of about 6 μB marks Eu as trivalent, or nearly so. The real trivalent ion has no moment in its ground state, since its orbital moment, which is left out here, cancels its spin. r²SCAN+D4 also puts its one empty majority-spin 4f level at or just above the Fermi level, which closes any real gap or makes it far too narrow."]}}, "run_times": {"this_calculation": ["r²SCAN+D4 single point, 10 runs (20 atoms, spin-polarised): from 21 s (90 k-points, light settings) to 78 s (96 k-points, light settings) on 4 vCPUs, summing to 7.2 min.", "r²SCAN+D4 single point, 33 runs (spin-polarised): from 6 s (20 atoms, 90 k-points, light settings) to 2.1 min (20 atoms, 392 k-points) on 16 vCPUs, summing to 15 min.", "r²SCAN+D4 relaxation, 12 runs (20 atoms, spin-polarised): from 23 s (72 k-points, 7 steps) to 6.5 min (200 k-points, 8 steps) on 16 vCPUs, summing to 25 min.", "r²SCAN+D4 single point, 10 runs (20 atoms, 90 k-points, spin-polarised, light settings): 64 s to 8.6 min each on 16 vCPUs, summing to 45 min.", "r²SCAN+D4 single point, with its SCF unconverged (20 atoms, 90 k-points, spin-polarised, light settings): 4.3 min on 16 vCPUs (AMD EPYC).", "r²SCAN+D4 single point with band energies, 2 runs (20 atoms, 392 k-points, spin-polarised): 25 s (bands at 22 k-points) and 36 s (bands at 172 k-points) on 16 vCPUs (AMD EPYC).", "Together these used 25 vCPU-hours."]}}